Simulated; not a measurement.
{"formula": "C15H11NO2", "space_group": "P2_1", "property": "spin–orbit splittings at the band edges", "method": {"name": "r²SCAN with spin–orbit coupling", "program": "dft", "known_error": "In our tests on 11 semiconductors with no atom heavier than tellurium, r²SCAN's split-off energies were typically 5% under the measured ones (in Carrier and Wei, arXiv:cond-mat/0403409), while its gaps are usually too narrow, and its spin splittings have had only one test against measurement (Sakano et al., arXiv:1205.3005)."}, "notes": ["The bands, and so the gap, were made self-consistent with spin–orbit coupling, with no atom moved.", "Coordinates of k are in the reciprocal axes of the conventional cell."], "caution": "The crystal's structure or ground state is in some doubt; see the notes after the results.", "structure": {"cell": {"a": 6.464, "b": 4.823, "c": 17.739, "beta": 97.37}, "sites": [["C", "2a", 0.033, 0.0023, 0.0896], ["C", "2a", 0.0404, 0.678, 0.3814], ["C", "2a", 0.0683, 0.1366, 0.8336], ["C", "2a", 0.0842, 0.821, 0.1507], ["C", "2a", 0.0921, 0.8803, 0.4363], ["C", "2a", 0.1292, 0.3703, 0.2758], ["C", "2a", 0.1617, 0.5, 0.9547], ["C", "2a", 0.185, 0.5945, 0.334], ["C", "2a", 0.2408, 0.7914, 0.7797], ["C", "2a", 0.2656, 0.1339, 0.8777], ["C", "2a", 0.2892, 1.002, 0.4444], ["C", "2a", 0.314, 0.3142, 0.9382], ["C", "2a", 0.3811, 0.7189, 0.3419], ["C", "2a", 0.3881, 0.9206, 0.8469], ["C", "2a", 0.4333, 0.9224, 0.3966], ["H", "2a", -0.0213, 0.9443, 0.4729], ["H", "2a", 0.1136, 0.0838, 0.6248], ["H", "2a", 0.0938, 0.177, 0.3036], ["H", "2a", 0.1492, 0.1503, 0.0768], ["H", "2a", 0.1916, 0.6409, 1.0023], ["H", "2a", 0.2368, 0.8295, 0.1838], ["H", "2a", 0.2581, 0.331, 0.243], ["H", "2a", 0.3297, 0.1612, 0.4868], ["H", "2a", 0.4666, 0.3084, 0.9717], ["H", "2a", 0.415, 0.5216, 0.5992], ["H", "2a", 0.4936, 0.6599, 0.3043], ["O", "2a", 0.2823, 0.6023, 0.7392], ["O", "2a", 0.4332, 0.3469, 0.1346], ["N", "2a", 0.0569, 0.9349, 0.7764]], "relaxed_in": "r²SCAN+rVV10", "starting_structure": "a measured one from the Crystallography Open Database"}, "values": {"r²SCAN_gap_without_the_coupling_eV": 1.95, "r²SCAN_gap_with_the_coupling_eV": 1.95, "valence_top_at": "near k = (0.5, 0.33, 0)", "conduction_bottom_at": "zone-boundary point k = (0.5, 0, 0)", "valence_spin_splitting_meV": 0, "conduction_spin_splitting_meV": 0, "conduction_spin_splitting_coefficient_α_eV_Å": "under 0.05"}, "ground_state": {"method": "r²SCAN+rVV10", "program": "dft", "energy_above_hull_meV_per_atom": 210, "magnetic_order": "none"}, "notes_on_the_results": {"notes": ["Without the coupling, neither edge is a threefold level that lies clear of the other bands, so no split-off energy is given.", "Spins at the valence edge: the band's two branches lie within 1 meV of each other. The edge is a valley away from the k-points at which time reversal makes them meet, so it has no linear coefficient.", "Spins at the conduction edge: the band's two branches lie within 1 meV of each other. Near the zone-boundary point k = (0.5, 0, 0) they have no splitting that is linear in k, or one with a coefficient under 0.05 eV Å.", "The remaining notes are on the crystal's structure and ground state.", "Its volume ends 5% smaller than in the measured structure from which it began. The calculation leaves out thermal and zero-point expansion.", "In our tests on crystals of molecules, so narrow a gap in r²SCAN+rVV10 was typically 25 to 40% narrower than HSE06's, which may itself be too narrow."]}, "run_times": {"this_property": ["r²SCAN single point, 2 runs (58 atoms): 12 s (18 k-points) and 21 s (80 k-points) on 16 vCPUs.", "r²SCAN single point with band energies, 3 runs (58 atoms, 18 k-points): from 22 s (bands at 51 k-points) to 34 s (bands at 11 k-points) on 16 vCPUs (Intel Xeon), summing to 90 s.", "r²SCAN+SOC single point with band energies (58 atoms, 18 k-points, with a search for the band edges over many further k-points): 98 s on 16 vCPUs (AMD EPYC).", "Together these used 59 vCPU-minutes."]}}